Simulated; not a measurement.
{"formula": "CoPaTe2", "space_group": "R3m", "property": "one free layer's structure and bands, and the energy to peel it off the crystal", "method": {"name": "r²SCAN+rVV10, with HSE06 for the gap that is marked so", "program": "dft", "known_error": "Layers with moments or a Hubbard U are all but untested against measurement, and in our tests of r²SCAN+rVV10 on others its exfoliation energies lay within the wide scatter of measurements for three crystals and 35% under the one measurement for a fourth, the gaps of 11 monolayers were on average a fifth narrower than tunnelling spectra give on a substrate (which itself narrows them), and the ionisation energies of three dichalcogenides were within 0.15 eV of the usual values on a substrate, so that with the narrow gaps their affinities came out 0.4 to 0.6 eV too large, while wide-gap BN's ionisation energy was 1.5 eV too small. Those tests were all without HSE06."}, "notes": ["A layer's two faces differ, and the crystal's layers all point one way, so the free layer's energy includes that of the field across it, which the crystal lacks.", "The f electrons may fill other orbitals in each run in HSE06 or with spin–orbit coupling, which isn't checked, so those gaps are less sure.", "The layer is polar, so its ionisation energies and affinities are for its lower face and then its upper one, by the heights in its structure.", "The layer's other figures leave out spin–orbit coupling.", "The free layer keeps the order of spins that it has within the crystal, and no other was tried.", "The shortest contact between the crystal's layers is Te–Te.", "The layer was relaxed with about 14 Å of vacuum between its images, keeping its symmetry, and wasn't tested for distortions or unstable vibrations. Its cell is converged to about 0.3% by its stress, with any steps made between relaxations in fixed cells.", "The space group and the ground state are the bulk crystal's, as are the sizes of the errors in the later notes, though their warnings about the method hold for the layer too.", "The remaining notes are on the crystal's structure and ground state.", "Few compounds of Pa have been made, so a missing competing phase is likelier than usual.", "A partly filled 5f shell has several states in r²SCAN, and a calculation can end in one that is up to 0.1 eV per atom above the lowest, with another gap and another ranking of the magnetic orders.", "r²SCAN's large moments can open a gap in a chalcogenide or pnictide of Fe, Co or Ni that is really a metal, as FeSe is, though a real gap may also be over twice as wide.", "r²SCAN+rVV10 can choose the wrong magnetic order, or give one to a crystal that really has none.", "r²SCAN puts the magnetic metals Cr, Fe and Co too low in energy beside many of their compounds, so this crystal's energy above the hull may be too high."], "caution": "Some of these results are doubtful; see the notes after them.", "structure": {"free_layer": {"layer_group_in_its_standard_setting": "p3m1", "cell": {"a": 4.347, "b": 4.347, "gamma": 120.0}, "columns": ["element", "x", "y", "height_Å", "moment_within_its_sphere_μB"], "atoms": [["Co", 0.0, 0.0, -0.759, 0.8], ["Pa", 0.3333, 0.6667, 0.108, -0.56], ["Te", 0.6667, 0.3333, -1.872, 0.01], ["Te", 0.0, 0.0, 1.872, 0.03]], "relaxed_in": "r²SCAN+rVV10"}, "bulk_crystal": {"cell": {"a": 4.339, "c": 20.913}, "sites": [["Co", "3a", 0, 0, 0], ["Pa", "3a", 0, 0, 0.3749], ["Te", "3a", 0, 0, 0.1258], ["Te", "3a", 0, 0, 0.6134]], "relaxed_in": "r²SCAN+rVV10", "starting_structure": "a calculated one from the Alexandria database"}}, "values": {"exfoliation_energy_meV_per_Å2": 19.6, "exfoliation_energy_meV_per_atom": 80, "exfoliation_energy_from_a_better_stacking_meV_per_Å2": 20.4, "layer_band_gap_eV": 0.61, "layer_gap_is_direct": null, "layer_least_direct_gap_within_one_spin_eV": 0.68, "layer_least_direct_gap_at": "a point 0.7 of the way from Γ to M", "layer_band_gap_hse06_eV": 1.01, "layer_band_gap_with_spin_orbit_eV": 0.49, "layer_ionisation_energy_eV": [5.02, 4.61], "layer_electron_affinity_eV": [4.41, 4.0], "layer_step_in_vacuum_level_eV": 0.41, "layer_magnetic_order": "ferrimagnetic", "layer_net_moment_μB_per_formula_unit": 0.0, "layer_thickness_between_outermost_nuclei_Å": 3.74, "layer_strain_when_freed_percent": 0.2, "layer_spacing_in_the_crystal_Å": 6.97, "shortest_contact_between_layers_Å": 4.09}, "ground_state": {"method": "r²SCAN+rVV10", "program": "dft", "energy_above_hull_meV_per_atom": 151, "magnetic_order": "ferrimagnetic"}, "notes_on_the_results": {"notes": ["By an estimate from runs of rigid layers, the crystal would gain 0.8 meV/Å² by sliding its layers to another stacking.", "The layer's gap comes out indirect, with its valence top at a point 0.2 of the way from Γ to K and its conduction bottom at a point 0.8 of the way from Γ to M, but by under 0.1 eV, too little for the method to settle.", "In HSE06, by the DFT code, at the same positions and without spin–orbit coupling or a dipole correction, the layer's gap is 1.01 eV. The crystal's gap in HSE06 is 0.84 eV.", "In the DFT code's r²SCAN+rVV10, with no dipole correction, the layer's gap is 0.49 eV with spin–orbit coupling and 0.61 eV without. The gaps alone don't show whether it has inverted the bands. The run with the coupling was started with the spins along the layer's normal.", "The remaining notes are on the crystal's structure and ground state.", "The ground state's moments on protactinium are the spins alone, without the orbital moments that spin–orbit coupling brings. The real moments on protactinium, and their order, may be quite different, or they may vanish."]}, "run_times": {"this_property": ["r²SCAN+rVV10 single point, 5 runs (4 atoms, spin-polarised): from 9 s (49 k-points, cell with vacuum) to 31 s (294 k-points) on 4 vCPUs (AMD EPYC), summing to 1.7 min.", "r²SCAN+rVV10 single point (4 atoms, 294 k-points, spin-polarised): 16 s on 16 vCPUs (AMD EPYC).", "r²SCAN+rVV10 relaxation in a fixed cell, 3 runs (4 atoms, 49 k-points, spin-polarised, cell with vacuum): from 13 s to 20 s (both of those: 4 steps) on 4 vCPUs (AMD EPYC), summing to 48 s.", "r²SCAN+rVV10 single point with band energies, 2 runs (4 atoms, 49 k-points, bands at 74 k-points, spin-polarised, cell with vacuum): 15 to 16 s each on 16 vCPUs (AMD EPYC).", "r²SCAN+rVV10 single point with band energies, 3 runs (4 atoms, spin-polarised, cell with vacuum): from 22 s (72 k-points, bands at 19 k-points) to 32 s (49 k-points, bands at 43 k-points) on 4 vCPUs (AMD EPYC), summing to 81 s.", "HSE06 single point with band energies, 5 runs (4 atoms, spin-polarised): from 68 s (64 k-points, bands at 3 k-points) to 5.0 min (36 k-points, bands at 3 k-points, cell with vacuum) on 16 vCPUs (AMD EPYC), summing to 15 min.", "PBEsol+U single point, 5 runs (4 atoms, spin-polarised): from 3 s to 20 s (both of those: 25 k-points) on 4 vCPUs (AMD EPYC), summing to 59 s.", "PBEsol+U search for the lowest filling of the orbitals, 2 runs (4 atoms, spin-polarised, light settings): 7 s (25 k-points) and 10 s (16 k-points, cell with vacuum) on 4 vCPUs (AMD EPYC).", "r²SCAN+rVV10+SOC single point with band energies, 2 runs (4 atoms, 72 k-points, cell with vacuum): 16 s (bands at 19 k-points) and 17 s (with a search for the band edges over many further k-points) on 16 vCPUs (AMD EPYC).", "Together these used 4.8 vCPU-hours."]}}